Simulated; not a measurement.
{"formula": "La7Y3", "space_group": "Immm", "property": "electric field gradients and quadrupole couplings", "method": {"name": "r²SCAN", "program": "dft", "known_error": "In our tests on 74 crystals, none a known magnet or with a U, 83 quadrupole couplings lay typically 10% from the measured ones, but small ones can be far off, and in four salts with nearly degenerate d orbitals Fe's Mössbauer splittings were mostly 1.6 to 3 times too large."}, "notes": ["The gradients are for atoms at rest. Vzz is the tensor's principal value of largest size. A coupling is the size of eQVzz/h, for the isotope's tabulated quadrupole moment Q (Stone, IAEA, INDC(NDS)-0833, 2021). A site's number counts its element's sites in the structure's order.", "The remaining notes are on the crystal's structure and ground state.", "r²SCAN can give a metal moments that are too large, or that the real one lacks, and can choose the wrong order."], "caution": "Some of these results are doubtful; see the notes after them.", "structure": {"cell": {"a": 5.687, "b": 7.34, "c": 17.719}, "sites": [["La", "2a", 0, 0, 0], ["La", "4j", 0.5, 0, 0.3008], ["La", "8l", 0, 0.2448, 0.3947], ["Y", "2d", 0.5, 0, 0.5], ["Y", "4i", 0, 0, 0.1996]], "relaxed_in": "r²SCAN", "starting_structure": "a calculated one from the Alexandria database"}, "values": {"sites": {"La1": {"Vzz_1e21_V_per_m2": 4.55, "asymmetry": 0.54, "Vzz_axis": "along a", "isotope": "139La", "quadrupole_coupling_size_MHz": 22.7, "highest_NQR_line_MHz": 4.71}, "La2": {"Vzz_1e21_V_per_m2": -8.56, "asymmetry": 0.67, "Vzz_axis": "along b (towards a neighbouring Y)", "isotope": "139La", "quadrupole_coupling_size_MHz": 42.7, "highest_NQR_line_MHz": 8.7}, "La3": {"Vzz_1e21_V_per_m2": 4.93, "asymmetry": 0.17, "isotope": "139La", "quadrupole_coupling_size_MHz": 24.6, "highest_NQR_line_MHz": 5.25}, "Y1": {"Vzz_1e21_V_per_m2": -3.7, "asymmetry": 0.39}, "Y2": {"Vzz_1e21_V_per_m2": 2.08, "asymmetry": 0.81}}}, "ground_state": {"method": "r²SCAN", "program": "dft", "energy_above_hull_meV_per_atom": 57, "magnetic_order": "antiferromagnetic"}, "notes_on_the_results": {"notes": ["The run for the nuclei lost most of the crystal's weak moments, so its values aren't those of the magnetic state.", "At Y1 and Y2, a coarser mesh of k-points may change the gradient by up to a quarter, or by 0.04 × 10²¹ V/m² where it is small.", "Where the asymmetry is near 1, Vzz's sign and axis say little.", "The remaining notes are on the crystal's structure and ground state.", "The crystal's relaxation began in space group C2/m with 10 atoms in the primitive cell, and ended within 0.03 Å of the higher symmetry of space group Immm.", "In its magnetic order, a distortion shifts atoms by up to 0.05 Å, which is averaged out in the structure that is given."]}, "run_times": {"this_property": ["r²SCAN single point with electric field gradients, 2 runs (20 atoms, spin-polarised): 15 min (288 k-points) and 24 min (135 k-points) on 16 vCPUs.", "r²SCAN single point with electric field gradients (20 atoms, 135 k-points, spin-polarised): 35 min on 32 vCPUs (Intel Xeon).", "Together these used 29 vCPU-hours."]}}